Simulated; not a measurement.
{"formula": "ZnTiAs2O6", "space_group": "Cm", "property": "relaxed structure and formation energy", "method": {"name": "r²SCAN", "program": "dft", "known_error": "On oxides and halides in our tests, it missed measured formation enthalpies by 0.07 eV per atom and volumes by 1% on average. Its competing phases and elements may have used any of our builds. Put on one zero, their energies agreed within 0.13 meV per atom in nine of ten, but about one magnetic run in fifty ended in another state."}, "notes": ["The hull is built from a list of measured and predicted phases of these elements, in the same method. Most of those were relaxed by a learned potential and then loosely by DFT, which in a few left the potential's cell as it was.", "In our tests the cohesive energies of 22 transition metals missed by 0.4 eV per atom on average, and a compound carries its elements' errors in proportion.", "A label such as As1 counts that element's sites, in the structure's order.", "Our list of phases has no other structure of this formula, so none was compared.", "In a wide-gap oxide of Ti, V, Nb, Ta, Mo or W, the gap in r²SCAN is typically 0 to 15% below the measured edge of absorption, by our tests."], "structure": {"cell": {"a": 9.525, "b": 5.705, "c": 6.402, "beta": 128.25}, "sites": [["Zn", "2a", 0, 0, 0], ["Ti", "2a", 0.4969, 0, 0.5647], ["As", "2a", 0.1756, 0, 0.5988], ["As", "2a", 0.6842, 0, 0.0921], ["O", "2a", 0.2411, 0, 0.385], ["O", "2a", 0.7604, 0, 0.8926], ["O", "4b", 0.0221, 0.2413, 0.4169], ["O", "4b", 0.0245, 0.2829, 0.8618]], "relaxed_in": "r²SCAN", "before_relaxation": {"source": "a calculated one from the Alexandria database", "space_group": "P1", "cell": {"a": 5.62, "b": 5.634, "c": 5.958, "alpha": 109.35, "beta": 99.58, "gamma": 118.2}, "sites": [["Zn", "1a", 0, 0, 0], ["Ti", "1a", 0.5073, 0.9237, 0.4284], ["As", "1a", 0.317, 0.5926, 0.9091], ["As", "1a", 0.826, 0.5733, 0.3994], ["O", "1a", 0.2276, 0.8372, 0.5721], ["O", "1a", 0.2503, 0.8707, 0.1034], ["O", "1a", 0.2551, 0.4415, 0.1377], ["O", "1a", 0.6993, 0.869, 0.141], ["O", "1a", 0.7438, 0.3461, 0.5746], ["O", "1a", 0.7638, 0.844, 0.6137]]}}, "values": {"formation_energy_eV_per_atom": -1.905, "energy_above_hull_meV_per_atom": 76, "cohesive_energy_eV_per_atom": 4.8, "band_gap_eV": 3.13, "gap_is_direct": false, "least_direct_gap_eV": 3.18, "density_g_per_cm3": 4.37, "volume_Å3_per_atom": 13.66, "magnetic_order": "none", "dimensions_of_bonding": 3, "is_polar": true, "nearest_neighbours_Å": {"As–O": 1.8, "Ti–O": 1.85, "Zn–O": 1.92}, "neighbours": {"Zn": "4 O (2 at 1.92, 1 at 1.93 and 1 at 2.08 Å) [ZnO₄ tetrahedron, angles 101 to 128°]", "Ti": "6 O at 1.85 to 2.15 Å [TiO₆ octahedron, uneven bonds, angles 71 to 106°]", "As1 and As2": "3 O at 1.80 to 1.82 Å [AsO₃ trigonal pyramid]", "O1, O2 and O4": "1 As at 1.80 to 1.82 Å, 1 Ti at 1.95 to 2.15 Å and 1 Zn at 1.92 to 2.08 Å", "O3": "1 As at 1.81 Å and 1 Ti at 1.85 Å (As–O–Ti 126°)"}, "shortest_distances_of_other_pairs_Å": {"Zn–Ti": 3.77}, "lowest_mixture_of_other_formulas": [{"formula": "ZnAs2O4", "space_group": "P2_1/c", "share_of_atoms": 0.7, "formation_energy_eV_per_atom": -1.404, "structure_is_from": "the Materials Project"}, {"formula": "TiO2", "space_group": "I4_1/amd", "share_of_atoms": 0.3, "formation_energy_eV_per_atom": -3.326, "structure_is_from": "the Materials Project"}], "energy_above_that_mixture_meV_per_atom": 76}, "notes_on_the_results": {"notes": ["DFT reaches this structure both by itself and after a learned potential has taken the relaxation's first steps. No distortion of lower symmetry was looked for, except any that an order of spins or orbitals brings, so the crystal may be unstable against one.", "The crystal's relaxation began in space group P1 with 10 atoms in the primitive cell, and ended within 0.03 Å of the higher symmetry of space group Cm.", "Through its 4 O, Zn shares corners with 4 Ti and 4 As. Through its 6 O, Ti shares a face with 1 As, and corners with 4 Zn and 3 As. Through its 3 O, As1 shares corners with 1 Zn and 3 Ti. Through its 3 O, As2 shares a face with 1 Ti, and corners with 3 Zn.", "The formation energy is relative to hcp Zn, ω-Ti (lower in r²SCAN than its usual form), black As (not its usual form) and O₂ molecules.", "The TiO₂ in the mixture lies 14 meV per atom below its usual form, which is in space group P4_2/mnm (COD 9001681).", "No moments survive from a start with parallel spins.", "The band gap is indirect, from a point near k = (1.07, 0.2, −0.21) to a point near k = (0.02, 0.11, 0.49). The least direct gap lies at a point near k = (0, 0.1, 0.5). Here k is in the reciprocal axes of the conventional cell."]}, "run_times": {"relaxation_and_ground_state": ["The learned potential PET-MAD, first guess at the structure, which DFT may not use (10 atoms): 14 s on 4 vCPUs (AMD EPYC).", "r²SCAN single point, 2 runs (10 atoms, 4×4×4 k-mesh, spin-polarised): 17 to 19 s each on 4 vCPUs (AMD EPYC).", "r²SCAN relaxation, 2 runs (10 atoms): 13 s (4×4×4 k-mesh, 9 steps) and 13 s (7×7×7 k-mesh, 2 steps) on 16 vCPUs (AMD EPYC).", "r²SCAN relaxation (10 atoms, 48 k-points, 7 steps): 14 s on 4 vCPUs (AMD EPYC).", "r²SCAN single point with band energies (10 atoms, 4×4×4 k-mesh, bands at 260 k-points): 12 s on 16 vCPUs (AMD EPYC).", "r²SCAN single point with band energies, 2 runs (10 atoms, 4×4×4 k-mesh): 14 s (bands at 60 k-points) and 17 s (bands at 78 k-points) on 4 vCPUs (AMD EPYC).", "Together these used 16 vCPU-minutes."]}}